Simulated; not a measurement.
{"formula": "Ta2Pd8Al", "space_group": "Immm", "property": "relaxed structure and formation energy", "method": {"name": "r²SCAN", "program": "dft", "known_error": "On alloys and other crystals with few anions or none in our tests, it missed measured formation enthalpies by 0.05 eV per atom and volumes by 1.5% on average. Its competing phases and elements may have used any of our builds. Put on one zero, their energies agreed within 0.13 meV per atom in nine of ten, but about one magnetic run in fifty ended in another state."}, "notes": ["A learned potential took the relaxation's first steps, and DFT finished it. No distortion of lower symmetry was looked for, except any that an order of spins or orbitals brings, so the crystal may be unstable against one.", "The values with spin–orbit coupling rest on a further run, with no atom moved. All the others leave it out.", "The hull is built from a list of measured and predicted phases of these elements, in the same method. Most of those were relaxed by a learned potential and then loosely by DFT, which in a few left the potential's cell as it was.", "In our tests the cohesive energies of 22 transition metals missed by 0.4 eV per atom on average, and a compound carries its elements' errors in proportion.", "The states at the Fermi level are averaged over about 0.1 eV.", "A label such as Pd1 counts that element's sites, in the structure's order.", "The formation energy is relative to bcc Ta, fcc Pd (ferromagnetic in r²SCAN, unlike the real metal; the moments lower that metal by about 10 meV per Pd atom) and fcc Al.", "Our list of phases has no other structure of this formula, so none was compared."], "structure": {"cell": {"a": 4.516, "b": 5.664, "c": 13.32}, "sites": [["Ta", "4i", 0, 0, 0.1886], ["Pd", "4g", 0, 0.243, 0], ["Pd", "4j", 0.5, 0, 0.3178], ["Pd", "8l", 0, 0.2631, 0.3611], ["Al", "2c", 0.5, 0.5, 0]], "relaxed_in": "r²SCAN", "before_relaxation": {"source": "a calculated one from the Alexandria database", "space_group": "Immm", "cell": {"a": 4.552, "b": 5.71, "c": 13.464}, "sites": [["Ta", "4i", 0, 0, 0.189], ["Pd", "4g", 0, 0.2429, 0], ["Pd", "4j", 0.5, 0, 0.3175], ["Pd", "8l", 0, 0.2632, 0.3614], ["Al", "2c", 0.5, 0.5, 0]]}}, "values": {"formation_energy_eV_per_atom": -0.481, "energy_above_hull_meV_per_atom": 95, "cohesive_energy_eV_per_atom": 5.24, "band_gap_eV": 0.0, "states_at_fermi_level_per_eV_per_atom": 0.36, "unenhanced_sommerfeld_coefficient_mJ_per_K2_per_mol_of_atoms": 0.84, "density_g_per_cm3": 12.09, "volume_Å3_per_atom": 15.49, "magnetic_order": "none", "formation_energy_with_spin_orbit_eV_per_atom": -0.481, "band_gap_with_spin_orbit_eV": 0.0, "states_at_fermi_level_with_spin_orbit_per_eV_per_atom": 0.35, "dimensions_of_bonding": 3, "is_polar": false, "nearest_neighbours_Å": {"Pd–Al": 2.38, "Pd–Pd": 2.68, "Ta–Pd": 2.71}, "neighbours": {"Ta": "12 Pd at 2.71 to 2.86 Å [anticuboctahedron]", "Pd1": "2 Al at 2.69 Å, 8 Pd at 2.75 to 2.92 Å and 2 Ta at 2.86 Å", "Pd2": "8 Pd (2 at 2.74, 4 at 2.77 and 2 at 2.83 Å) and 4 Ta (2 at 2.83 and 2 at 2.84 Å) [anticuboctahedron]", "Pd3": "1 Al at 2.38 Å, 7 Pd at 2.68 to 2.98 Å and 3 Ta (2 at 2.71 and 1 at 2.74 Å)", "Al": "8 Pd (4 at 2.38 and 4 at 2.69 Å) [cube]"}, "shortest_distances_of_other_pairs_Å": {"Ta–Ta": 3.97}, "lowest_mixture_of_other_formulas": [{"formula": "TaPd3", "space_group": "I4/mmm", "share_of_atoms": 0.727, "formation_energy_eV_per_atom": -0.481, "structure_is_from": "the Materials Project"}, {"formula": "Pd2Al", "space_group": "Pnma", "share_of_atoms": 0.273, "formation_energy_eV_per_atom": -0.828, "structure_is_from": "the Materials Project"}], "energy_above_that_mixture_meV_per_atom": 95}, "notes_on_the_results": {"notes": ["No lower state came from starting with parallel or opposed spins."]}, "run_times": {"relaxation_and_ground_state": ["The learned potential PET-MAD, first guess at the structure, which DFT may not use (11 atoms): 11 s on 4 vCPUs (AMD EPYC).", "r²SCAN single point, 9 runs (11 atoms): from 14 s (200 k-points, light settings) to 50 s (200 k-points, spin-polarised, light settings) on 4 vCPUs (Intel Xeon), summing to 4.3 min.", "r²SCAN single point, 4 runs (22 atoms, spin-polarised, light settings): from 14 s to 28 s (both of those: 100 k-points) on 16 vCPUs, summing to 82 s.", "r²SCAN relaxation (11 atoms, 240 k-points, 5 steps): 14 s on 16 vCPUs (Intel Xeon).", "r²SCAN single point with band energies (11 atoms, 243 k-points, bands at 233 k-points): 19 s on 16 vCPUs (Intel Xeon).", "r²SCAN single point with density of states (11 atoms, 135 k-points, 1,080-point k-mesh for the density of states): 26 s on 16 vCPUs (Intel Xeon).", "r²SCAN+SOC single point with density of states (11 atoms, 135 k-points, 1,080-point k-mesh for the density of states): 49 s on 16 vCPUs (Intel Xeon).", "Together these used 69 vCPU-minutes."]}}